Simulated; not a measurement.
{"formula": "FeTeS", "space_group": "Pmn2_1", "property": "refractive index and optical absorption", "method": {"name": "r²SCAN by independent particles, moved to HSE06's gap, without excitons, local fields, phonons or spin–orbit coupling", "program": "dft", "known_error": "In our tests on 54 crystals with direct gaps over 1.2 eV, it missed the refractive index measured below the gap by 3% on average, while Abbe numbers were about a quarter too high, and absorption near the edge was often only half the measured."}, "notes": ["If p, d or f levels of Te form a band edge, spin–orbit coupling mixes them, which can brighten a weak or forbidden transition, though not one that parity forbids, and can shrink the spread between polarisations.", "The onsets share the error of HSE06's gap. In our tests on eight compounds of Cr, Fe, Co or Ni without moments, HSE06's gap was always wider than the measured one, by 0.5 to 2.3 eV, about as much as it lay above plain r²SCAN's.", "Coordinates of k are in the reciprocal axes of the conventional cell."], "caution": "Some of these results are doubtful; see the notes after them.", "structure": {"cell": {"a": 3.657, "b": 4.843, "c": 5.852}, "sites": [["Fe", "2a", 0, 0.2242, 0], ["Te", "2a", 0, 0.4643, 0.3736], ["S", "2a", 0, 0.0376, 0.6354]], "relaxed_in": "r²SCAN", "starting_structure": "a calculated one from the Open Quantum Materials Database"}, "values": {"refractive_index_at_long_wavelengths": 3.95, "electronic_permittivity": 15.6, "refractive_index_at_589_nm": 4.96, "refractive_index_at_589_nm_by_polarisation": {"along a": 4.57, "along b": 5.02, "along c": 5.31}, "birefringence_at_long_wavelengths": 0.413, "birefringence_at_589_nm": 0.739, "abbe_number": null, "onset_of_direct_absorption_at_1_per_μm_eV": 1.5, "onset_above_band_gap_eV": 0.21, "onset_of_direct_absorption_at_10_per_μm_eV": 1.91, "direct_absorption_at_589_nm_per_μm": 26, "efficiency_of_an_ideal_solar_cell_0.5_μm_thick_by_direct_absorption_percent": 25.9}, "ground_state": {"method": "r²SCAN", "program": "dft", "energy_above_hull_meV_per_atom": 171, "magnetic_order": "none"}, "notes_on_the_results": {"notes": ["Every transition is moved up by 0.52 eV, which makes the least direct gap 1.45 eV, as in HSE06. The band gap in HSE06 is 1.30 eV, and without phonons nothing is absorbed between the two.", "The transition across r²SCAN's least direct gap, at a point near k = (0, 0.42, 0), is weak: its Kane energy 2|p|²/m is 0.03 eV, as a mean over polarisations (0.09 along a, 0.00 along b and 0.00 along c). The first transition at that point whose mean Kane energy is 1 eV or more lies 0.85 eV higher.", "Some polarisation reaches 1 per μm at 1.48 eV, and at 1.71 eV all of them do, a spread of 0.23 eV. By axis, it is first reached at 1.70 eV along a, 1.48 eV along b and 1.71 eV along c.", "Up to 8 eV, the mean ε₂, smoothed by 0.1 eV, has peaks of 22 at 3.1 eV and 19 at 4.1 eV.", "Light of 589 nm lies above the direct gap, so the index there is the real part of a complex one, which we haven't tested and which can change fast with the wavelength. The mean index doesn't rise from 656 nm to 486, where it is 5.26 and 4.71, so it has no Abbe number.", "Sunlight (AM1.5G) offers 35.8 mA/cm² above the band gap of 1.30 eV, of which a film 500 nm thick on a mirror, with no reflection at its front, absorbs 28.2 by direct transitions. With only the radiative loss of a perfect absorber with that gap, a film's efficiency would be 25.9%.", "Spin–orbit coupling, which is left out, narrows the least direct gap by 0.07 eV, and may move the onsets by as much.", "If this gap lies between the filled and the empty d levels of Fe, HSE06 may overstate it, since in pyrite it sets such levels over 1 eV farther apart than GW does (Zhang and Jiang, 2021, Front. Chem. 9, 747972). The onsets would then be too high, and the index too low.", "The remaining notes are on the crystal's structure and ground state.", "Without spin–orbit coupling, a narrow gap in r²SCAN of a compound of Sb, Te, Hg or Tl can be too wide as well as too narrow."]}, "run_times": {"this_property": ["HSE06 single point with band energies (6 atoms, 180 k-points, bands at 11 k-points): 19 s on 16 vCPUs (AMD EPYC).", "r²SCAN single point with independent-particle optics (6 atoms, 300 k-points, 150-point k-mesh for the optics, 70 bands, k·p interpolation between the k-points): 1.7 min on 4 vCPUs (Intel Xeon).", "r²SCAN single point with independent-particle optics (6 atoms, 300 k-points, 1 k-point for the optics, 19 empty bands): 43 s on 4 vCPUs (Intel Xeon).", "Together these used 15 vCPU-minutes."]}}